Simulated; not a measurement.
{"formula": "TiTaAlC", "space_group": "P-3m1", "property": "relaxed structure and formation energy", "method": {"name": "r²SCAN", "program": "dft", "known_error": "On alloys and other crystals with few anions or none in our tests, it missed measured formation enthalpies by 0.05 eV per atom and volumes by 1.5% on average. Its competing phases and elements may have used any of our builds. Put on one zero, their energies agreed within 0.13 meV per atom in nine of ten, but about one magnetic run in fifty ended in another state."}, "notes": ["A learned potential took the relaxation's first steps, and DFT finished it. No distortion of lower symmetry was looked for, except any that an order of spins or orbitals brings, so the crystal may be unstable against one.", "The values with spin–orbit coupling rest on a further run, with no atom moved. All the others leave it out.", "The hull is built from a list of measured and predicted phases of these elements, in the same method. Most of those were relaxed by a learned potential and then loosely by DFT, which in a few left the potential's cell as it was.", "In our tests the cohesive energies of 22 transition metals missed by 0.4 eV per atom on average, and a compound carries its elements' errors in proportion.", "The states at the Fermi level are averaged over about 0.1 eV.", "A label such as C1 counts that element's sites, in the structure's order.", "The formation energy is relative to ω-Ti (lower in r²SCAN than its usual form), bcc Ta, fcc Al and graphite.", "The relaxed crystal is itself among the listed phases, one from the Materials Project."], "structure": {"cell": {"a": 3.065, "c": 13.834}, "sites": [["Ti", "2d", "1/3", "2/3", 0.0828], ["Ta", "2d", "1/3", "2/3", 0.4088], ["Al", "2d", "1/3", "2/3", 0.7538], ["C", "1a", 0, 0, 0], ["C", "1b", 0, 0, 0.5]], "relaxed_in": "r²SCAN", "before_relaxation": {"source": "a calculated one from the Materials Project", "space_group": "P-3m1", "cell": {"a": 3.088, "c": 13.838}, "sites": [["Ti", "2d", "1/3", "2/3", 0.0828], ["Ta", "2d", "1/3", "2/3", 0.4096], ["Al", "2d", "1/3", "2/3", 0.7544], ["C", "1a", 0, 0, 0], ["C", "1b", 0, 0, 0.5]]}}, "values": {"formation_energy_eV_per_atom": -0.703, "energy_above_hull_meV_per_atom": 30, "cohesive_energy_eV_per_atom": 6.66, "band_gap_eV": 0.0, "states_at_fermi_level_per_eV_per_atom": 0.24, "unenhanced_sommerfeld_coefficient_mJ_per_K2_per_mol_of_atoms": 0.57, "density_g_per_cm3": 7.9, "volume_Å3_per_atom": 14.07, "magnetic_order": "none", "formation_energy_with_spin_orbit_eV_per_atom": -0.705, "band_gap_with_spin_orbit_eV": 0.0, "states_at_fermi_level_with_spin_orbit_per_eV_per_atom": 0.23, "dimensions_of_bonding": 3, "is_polar": false, "nearest_neighbours_Å": {"Ti–C": 2.11, "Ta–C": 2.17, "Ta–Al": 2.86}, "neighbours": {"Ti": "3 C at 2.11 Å, 3 Al at 2.87 Å and 9 Ti (3 at 2.89 and 6 at 3.06 Å)", "Ta": "3 C at 2.17 Å, 3 Al at 2.86 Å and 9 Ta (6 at 3.06 and 3 at 3.08 Å)", "Al": "3 Ta at 2.86 Å, 3 Ti at 2.87 Å and 6 Al at 3.06 Å [anticuboctahedron]", "C1": "6 Ti at 2.11 Å [CTi₆ octahedron, angles 87 to 93°]", "C2": "6 Ta at 2.17 Å [CTa₆ octahedron]"}, "lowest_mixture_of_other_formulas": [{"formula": "Ti2Ta4Al3C3", "space_group": "C2/c", "share_of_atoms": 0.5, "formation_energy_eV_per_atom": -0.696, "structure_is_from": "OQMD"}, {"formula": "Ti4Ta2Al3C3", "space_group": "C2/c", "share_of_atoms": 0.5, "formation_energy_eV_per_atom": -0.756, "structure_is_from": "OQMD"}], "energy_above_that_mixture_meV_per_atom": 23}, "notes_on_the_results": {"notes": ["Through its 3 C, Ti shares edges with 3 Ti, and corners with 9 Ti (Ti–C–Ti 93 to 180°). Through its 3 C, Ta shares edges with 3 Ta, and corners with 9 Ta (Ta–C–Ta 90 to 180°). That count leaves out Al.", "The crystal lies 30 meV per atom above another structure of this formula, one from OQMD in space group P6_3mc. That structure has a formation energy of −0.733 eV per atom and 14.0 Å³ per atom, and is listed with 8 atoms in its primitive cell. On its own mesh of k-points, that structure's gap is zero in r²SCAN.", "No lower state came from starting with parallel spins.", "Its electrons could fill whole bands, but these overlap the next by at least 1.42 eV."]}, "run_times": {"relaxation_and_ground_state": ["The learned potential PET-MAD, first guess at the structure, which DFT may not use (8 atoms): 10 s on 4 vCPUs (AMD EPYC).", "r²SCAN single point, 5 runs (8 atoms): from 7 s (288 k-points, light settings) to 12 s (288 k-points, spin-polarised, light settings) on 4 vCPUs, summing to 46 s.", "r²SCAN relaxation (8 atoms, 432 k-points, 5 steps): 12 s on 4 vCPUs (Intel Xeon 6975P-C).", "r²SCAN single point with band energies (8 atoms, 441 k-points, bands at 192 k-points): 21 s on 4 vCPUs (Intel Xeon Platinum 8488C).", "r²SCAN single point with density of states (8 atoms, 225 k-points, 1,800-point k-mesh for the density of states): 16 s on 4 vCPUs (Intel Xeon 6975P-C).", "r²SCAN+SOC single point with density of states (8 atoms, 225 k-points, 1,800-point k-mesh for the density of states): 31 s on 4 vCPUs (Intel Xeon 6975P-C).", "Together these used 9.1 vCPU-minutes."]}}